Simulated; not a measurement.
{"formula": "AgGaTe2", "space_group": "I-42d", "property": "relaxed structure and ground state", "method": {"name": "r²SCAN+rVV10", "program": "dft", "spin_orbit_shift_from": {"band gap": "r²SCAN+rVV10+SOC", "formation energy": "r²SCAN+rVV10+SOC"}, "in_general": "The crystal is relaxed with density functional theory in a plane-wave PAW code, using r²SCAN+rVV10, with spin. That is r²SCAN, a meta-GGA functional, with the nonlocal rVV10 term for dispersion forces. DFT starts from a learned potential's guess (PET-MAD or PET-OMat) where that lies near the starting structure, and from the starting structure too where the guess goes far. A few collinear magnetic orders are tried wherever a moment survives, and the relaxation keeps the starting symmetry unless such an order lowers it. All this is at 0 K, for perfectly ordered crystals, without zero-point energy, spin–orbit coupling or a Hubbard U."}, "values": {"volume_Å3_per_atom": 30.15, "density_g_per_cm3": 5.96, "formation_energy_eV_per_atom": -0.301, "cohesive_energy_eV_per_atom": 3.1, "band_gap_eV": 0.78, "least_direct_gap_eV": 0.78, "formation_energy_with_spin_orbit_eV_per_atom": -0.294, "band_gap_with_spin_orbit_eV": 0.6, "magnetic_order": "none"}, "structure": {"cell": {"a": 6.327, "c": 12.05}, "sites": [["Ag", "4a", 0, 0, 0], ["Ga", "4b", 0, 0, 0.5], ["Te", "8d", 0.2684, 0.25, 0.125]], "relaxed_in": "r²SCAN+rVV10", "starting_structure": "a measured one from the Crystallography Open Database", "before_relaxation": {"space_group": "I-42d", "cell": {"a": 6.288, "c": 11.94}, "sites": [["Ag", "4a", 0, 0, 0], ["Ga", "4b", 0, 0, 0.5], ["Te", "8d", 0.26, 0.25, 0.125]]}}, "measured": ["Measured at an unlisted temperature: a = 6.288 Å and c = 11.940 Å (Hahn et al., Zeitschrift für anorganische und allgemeine Chemie, 1953; COD 1509354). The relaxed volume is 2.2% larger. In the measured cell, the relaxed fractional coordinates put every atom within 0.06 Å of its measured place."], "notes_on_the_results": {"notes": ["Relaxed AgGaTe₂: space group I-42d, 8 atoms in the primitive cell, 30.15 Å³ per atom, 5.96 g/cm³", "Neighbours: Ag has 4 Te at 2.77 Å [AgTe₄ tetrahedron, angles 107 to 114°]. Ga has 4 Te at 2.63 Å [GaTe₄ tetrahedron]. Te has 2 Ga at 2.63 Å and 2 Ag at 2.77 Å.", "Formation energy: −0.301 eV per atom, from fcc Ag (space group Fm-3m), α-Ga (space group Cmce) and trigonal Te (space group P3_121).", "Magnetism: no moments survive from a start with parallel spins.", "Band gap (r²SCAN+rVV10): 0.78 eV, direct, at Γ.", "Band gap in r²SCAN+rVV10, with spin–orbit coupling: 0.60 eV, against 0.78 eV without it. With it the gap is direct, or nearly so.", "In r²SCAN+rVV10 the coupling raises the formation energy by 0.007 eV per atom, to −0.294."]}, "run_times": {"this_calculation": ["r²SCAN+rVV10 single point, 4 runs (8 atoms): from 15 s (75 k-points) to 58 s (36 k-points, spin-polarised) on 4 vCPUs, summing to 2.9 min.", "r²SCAN+rVV10 relaxation (8 atoms, 75 k-points, 5 steps): 4.3 min on 4 vCPUs (Intel Xeon).", "r²SCAN+rVV10 single point with band energies, 2 runs (8 atoms, 5×5×5 k-mesh): 22 s (bands at 3 k-points) and 62 s (bands at 61 k-points) on 4 vCPUs.", "r²SCAN+rVV10+SOC single point with band energies (8 atoms, 75 k-points, bands at 9 k-points): 3.7 min on 4 vCPUs (AMD EPYC 7R43).", "r²SCAN+rVV10+SOC single point with band energies (8 atoms, 75 k-points, with a search for the band edges over many further k-points): 1.9 min on 16 vCPUs (Intel Xeon).", "Together these used 79 vCPU-minutes."]}}